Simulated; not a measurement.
{"formula": "C26H42Si2", "space_group": "P-1", "property": "orbital make-up of the electronic states", "method": {"name": "r²SCAN+rVV10, with Löwdin's projections of the states", "program": "our DFT code", "known_error": "In our tests on 61 crystals, our DFT code and VASP agreed within 0.05 eV on a centre and 1 point on a share nine times in ten, but another choice of orbitals often changes a share by 10 to 60% of itself, and typically moves a centre by 0.1 eV, or by 0.3 for an early metal's d and 0.7 for a metal's p."}, "notes": ["Our DFT code projects the states on free atoms' orbitals, made orthogonal by Löwdin's method, and our own script averages over energy, so counts and shares are approximate.", "A shell's centre is the mean energy of the middle 80% of its filled states, over all its element's atoms, and its marks are the means around their 10% and 90% points. Its count includes its share of the bonds, so a formally empty shell has one too.", "Energies are from the valence-band top, and states are counted down to −12 eV, or −17 for Si 3p and C 2p. A shell may have gaps between its marks, so its centre is a mean and needn't be a level. Weight in a distant band can pull a mark far out, and the centre too.", "The shares of the highest filled and the lowest empty state are means over any states that are degenerate with them. Those within 0.3 eV can differ, since a flatter band nearby can outweigh that state.", "The rest of the states lies in shells that aren't named, such as most elements' outer s, or in no orbital, as between the atoms.", "The remaining notes are on the crystal's structure and ground state.", "In a crystal of molecules, the gap in r²SCAN+rVV10 was typically 35 to 45% narrower than by G₀W₀ in our tests."], "structure": {"cell": {"a": 7.101, "b": 8.608, "c": 11.03, "alpha": 104.39, "beta": 100.37, "gamma": 98.17}, "sites": [["Si", "2i", 0.1344, 0.1353, 0.2911], ["C", "2i", 0.0535, 0.7524, 0.5023], ["C", "2i", 0.057, 0.0497, 0.7825], ["C", "2i", 0.0757, 0.2838, 0.196], ["C", "2i", 0.126, 0.672, 0.8057], ["C", "2i", 0.1364, 0.1996, 0.4682], ["C", "2i", 0.1784, 0.1752, 0.8398], ["C", "2i", 0.2352, 0.4382, 0.2352], ["C", "2i", 0.3133, 0.3327, 0.5468], ["C", "2i", 0.3122, 0.3097, 0.9045], ["C", "2i", 0.3703, 0.0698, 0.2657], ["C", "2i", 0.3796, 0.0291, 0.1242], ["C", "2i", 0.4021, 0.9244, 0.318], ["C", "2i", 0.435, 0.4329, 0.9663], ["H", "2i", 0.0543, 0.7391, 0.4011], ["H", "2i", 0.0697, 0.6355, 0.5209], ["H", "2i", 0.0758, 0.2152, 0.0975], ["H", "2i", 0.131, 0.5916, 0.7131], ["H", "2i", 0.1512, 0.0885, 0.4982], ["H", "2i", 0.1604, 0.6065, 0.8775], ["H", "2i", 0.1826, 0.8431, 0.5606], ["H", "2i", 0.2068, 0.5132, 0.1696], ["H", "2i", 0.2418, 0.7799, 0.8288], ["H", "2i", 0.2393, 0.5135, 0.3316], ["H", "2i", 0.2557, 0.9335, 0.0647], ["H", "2i", 0.3079, 0.4482, 0.5229], ["H", "2i", 0.2966, 0.8142, 0.2596], ["H", "2i", 0.3178, 0.3565, 0.6496], ["H", "2i", 0.379, 0.1352, 0.0868], ["H", "2i", 0.3807, 0.4109, 0.2339], ["H", "2i", 0.3858, 0.944, 0.4169], ["H", "2i", 0.4513, 0.2982, 0.5315], ["H", "2i", 0.4879, 0.175, 0.3198], ["H", "2i", 0.452, 0.1011, 0.6853], ["H", "2i", 0.5124, 0.9834, 0.1108]], "relaxed_in": "r²SCAN+rVV10", "starting_structure": "a measured one from the Crystallography Open Database"}, "values": {"filled_shells": {"Si 3p": {"electrons_per_atom": 2.0, "centre_eV": -4.28, "lower_mark_eV": null, "upper_mark_eV": -0.7}, "C 2p": {"electrons_per_atom": 3.3, "centre_eV": -4.23, "lower_mark_eV": -9.8, "upper_mark_eV": -1.3}, "H 1s": {"electrons_per_atom": 0.7, "centre_eV": -4.72, "lower_mark_eV": -10.6, "upper_mark_eV": -2.0}}, "shares_within_0.3_eV_of_the_valence_band_top_percent": {"C 2p": 92, "H 1s": 4, "Si 3p": 2, "the rest": 2}, "shares_within_0.3_eV_of_the_conduction_band_bottom_percent": {"C 2p": 94, "Si 3p": 1, "H 1s": 1, "the rest": 4}, "shares_of_the_highest_filled_state_percent": {"C 2p": 90, "H 1s": 6, "Si 3p": 3, "the rest": 2}, "shares_of_the_lowest_empty_state_percent": {"C 2p": 93, "Si 3p": 2, "H 1s": 1, "the rest": 4}}, "ground_state": {"method": "r²SCAN+rVV10", "program": "our DFT code", "energy_above_hull_meV_per_atom": 172, "magnetic_order": "none"}, "notes_on_the_results": {"notes": ["Part of Si 3p lies far down, among the s bands, which pull its lower mark down to −12.6 eV, so that isn't given as a value.", "The remaining notes are on the crystal's structure and ground state.", "Its volume ends 7% smaller than in the measured structure from which it began. The calculation leaves out thermal and zero-point expansion."]}, "run_times": {"this_property": ["Our DFT code, r²SCAN+rVV10 single point with density of states (70 atoms, 36 k-points, 336-point k-mesh for the density of states): 77 s on 16 vCPUs (AMD EPYC)."]}}